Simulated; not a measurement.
{"formula": "AsSe2", "space_group": "C2", "property": "surface energy and band edges", "of": {"face": "(0 0 1)", "terminations": ["Se, with AsSe at 0.85 Å beneath it as cut", "Se, with Se at 0.80 Å and As at 0.88 Å beneath it as cut"]}, "method": {"name": "r²SCAN+rVV10 on a slab, with HSE06 for the band edges that are marked so", "program": "dft", "known_error": "In our tests on ten faces, ionisation energies were on average 0.4 eV off in HSE06 and 0.8 in r²SCAN, and up to 1.1 and 1.7 too low (MgO), and seven faces' affinities 0.3 and 0.4 eV off on average, and up to 0.9 and 1.2; the surface energy is untested."}, "notes": ["Layers, chains or molecules can stay where the learned potential left them, with forces under the limit, so the outer atoms' moves are unsure.", "The cut breaks no bond between nearest neighbours.", "The slab's two sides differ, so its energy and stress are their means, and any pair of numbers is in the order of the terminations.", "The slab is bare and stoichiometric. A learned potential (PET-OMat) chose its cut and starting positions, from which r²SCAN+rVV10 relaxed it, with its middle held. A reconstruction may have been missed.", "The remaining notes are on the crystal's structure and ground state.", "The gap in r²SCAN+rVV10 is typically 20 to 30% too narrow, by our tests."], "structure": {"cell": {"a": 15.449, "b": 4.167, "c": 11.925, "beta": 124.1}, "sites": [["As", "4c", 0.1322, 0, 0.4403], ["As", "4c", 0.1841, 0.9133, 0.059], ["Se", "4c", 0.0333, 0.2789, 0.932], ["Se", "4c", 0.0916, 0.3678, 0.5662], ["Se", "4c", 0.168, 0.7924, 0.8515], ["Se", "4c", 0.2039, 0.3793, 0.3512]], "relaxed_in": "r²SCAN+rVV10", "starting_structure": "a calculated one from the Alexandria database", "slab": {"atoms": 36, "thickness_A": 29.6, "surface_cell": {"a": 4.17, "b": 8.0, "gamma": 105.1}}}, "values": {"mean_surface_energy_J_per_m2": 0.17, "cleavage_energy_meV_per_A2": 21.3, "ionisation_energy_eV": [5.19, 5.24], "electron_affinity_eV": [3.91, 3.96], "ionisation_energy_hse06_eV": [5.42, 5.48], "electron_affinity_hse06_eV": [3.65, 3.71], "mean_tensile_surface_stress_averaged_over_directions_N_per_m": 0.3, "outer_atoms_move_out_from_slab_middle_A": [{"Se": 0.13}, {"Se": 0.14}]}, "ground_state": {"method": "r²SCAN+rVV10", "program": "dft", "energy_above_hull_meV_per_atom": 15, "magnetic_order": "none"}, "run_times": {"this_property": ["The learned potential PET-OMat, first guess at the structure, which DFT may not use (12 atoms): 10 s on 4 vCPUs (Intel Xeon).", "The learned potential PET-OMat, screening and relaxations of candidate slabs (at most 128 atoms, 14 faces): 3.4 min on 16 vCPUs (Intel Xeon).", "r²SCAN+rVV10 single point, 2 runs (36 atoms, 15 k-points, cell with vacuum): 32 s each on 16 vCPUs (AMD EPYC).", "r²SCAN+rVV10 single point, 3 runs: from 30 s (24 atoms, 6 k-points, cell with vacuum) to 72 s (24 atoms, 15 k-points, cell with vacuum) on 4 vCPUs, summing to 2.4 min.", "r²SCAN+rVV10 relaxation in a fixed cell (24 atoms, 8 k-points, cell with vacuum, 6 steps): 2.7 min on 4 vCPUs (Intel Xeon Platinum 8375C).", "r²SCAN+rVV10 relaxation in a fixed cell (36 atoms, 8 k-points, cell with vacuum, 6 steps): 39 s on 16 vCPUs (AMD EPYC).", "r²SCAN+rVV10 single point with band energies (36 atoms, 15 k-points, bands at 35 k-points, cell with vacuum): 80 s on 16 vCPUs (AMD EPYC).", "r²SCAN+rVV10 single point with band energies, 2 runs (12 atoms, bands at 1 k-point): 14 s (30 k-points) and 19 s (54 k-points) on 4 vCPUs (AMD EPYC).", "HSE06 single point with band energies (12 atoms, 54 k-points, bands at 6 k-points): 62 s on 16 vCPUs (AMD EPYC).", "HSE06 single point (24 atoms, 6 k-points, cell with vacuum): 6.2 min on 16 vCPUs (AMD EPYC).", "Together these used 4.1 vCPU-hours."]}}